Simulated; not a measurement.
{"formula": "YRhSb2", "space_group": "P4/nmm", "property": "relaxed structure and formation energy", "method": {"name": "r²SCAN", "program": "dft", "known_error": "On compounds other than oxides and halides in our tests, it missed measured formation enthalpies by 0.06 eV per atom and volumes by 1.6% on average. Its competing phases and elements may have used any of our builds. Put on one zero, their energies agreed within 0.13 meV per atom in nine of ten, but about one magnetic run in fifty ended in another state."}, "notes": ["A learned potential took the relaxation's first steps, and DFT finished it. No distortion of lower symmetry was looked for, except any that an order of spins or orbitals brings, so the crystal may be unstable against one.", "The values with spin–orbit coupling rest on a further run, with no atom moved and the spins started along c. All the others leave it out.", "The hull is built from a list of measured and predicted phases of these elements, in the same method. Most of those were relaxed by a learned potential and then loosely by DFT, which in a few left the potential's cell as it was.", "In our tests the cohesive energies of 22 transition metals missed by 0.4 eV per atom on average, and a compound carries its elements' errors in proportion.", "The states at the Fermi level are averaged over about 0.1 eV.", "A label such as Sb1 counts that element's sites, in the structure's order.", "The formation energy is relative to hcp Y (ferromagnetic in r²SCAN, unlike the real metal; the moments lower that metal by about 40 meV per Y atom), fcc Rh and rhombohedral Sb.", "Our list of phases has no other structure of this formula, so none was compared.", "The magnetic orders were compared without spin–orbit coupling, which is strong on Rh, and can change which is lowest."], "caution": "Some of these results are doubtful; see the notes after them.", "structure": {"origin_choice": 2, "cell": {"a": 4.372, "c": 9.634}, "sites": [["Y", "2c", 0.25, 0.25, 0.2482], ["Rh", "2a", 0.75, 0.25, 0], ["Sb", "2b", 0.75, 0.25, 0.5], ["Sb", "2c", 0.25, 0.25, 0.8466]], "relaxed_in": "r²SCAN", "before_relaxation": {"source": "a calculated one from the Alexandria database", "space_group": "P4/nmm", "origin_choice": 2, "cell": {"a": 4.405, "c": 9.557}, "sites": [["Y", "2c", 0.25, 0.25, 0.2446], ["Rh", "2a", 0.75, 0.25, 0], ["Sb", "2b", 0.75, 0.25, 0.5], ["Sb", "2c", 0.25, 0.25, 0.8419]]}}, "values": {"formation_energy_eV_per_atom": -0.864, "energy_above_hull_meV_per_atom": 100, "cohesive_energy_eV_per_atom": 4.53, "band_gap_eV": 0.0, "states_at_fermi_level_per_eV_per_atom": 0.54, "unenhanced_sommerfeld_coefficient_mJ_per_K2_per_mol_of_atoms": 1.26, "density_g_per_cm3": 7.85, "volume_Å3_per_atom": 23.02, "magnetic_order": "ferromagnetic", "kind_of_order_is_decided_in_this_method": false, "net_moment_μB_per_formula_unit": 0.38, "formation_energy_with_spin_orbit_eV_per_atom": -0.861, "band_gap_with_spin_orbit_eV": 0.0, "states_at_fermi_level_with_spin_orbit_per_eV_per_atom": 0.57, "dimensions_of_bonding": 3, "is_polar": false, "nearest_neighbours_Å": {"Rh–Sb": 2.64, "Sb–Sb": 3.09, "Y–Sb": 3.22}, "neighbours": {"Y": "8 Sb (4 at 3.22 and 4 at 3.27 Å) and 4 Rh at 3.24 Å [distorted cuboctahedron; 1 more Sb at 3.87 Å]", "Rh": "4 Sb at 2.64 Å, 4 Rh at 3.09 Å and 4 Y at 3.24 Å", "Sb1": "4 Sb at 3.09 Å and 4 Y at 3.27 Å", "Sb2": "4 Rh at 2.64 Å and 4 Y at 3.22 Å"}, "lowest_mixture_of_other_formulas": [{"formula": "Y4Rh7Sb6", "space_group": "Im-3m", "share_of_atoms": 0.354, "formation_energy_eV_per_atom": -0.958, "structure_is_from": "OQMD"}, {"formula": "YSb", "space_group": "Fm-3m", "share_of_atoms": 0.333, "formation_energy_eV_per_atom": -1.399, "structure_is_from": "the Materials Project"}, {"formula": "RhSb2", "space_group": "P2_1/c", "share_of_atoms": 0.312, "formation_energy_eV_per_atom": -0.505, "structure_is_from": "the Materials Project"}], "energy_above_that_mixture_meV_per_atom": 100}, "notes_on_the_results": {"notes": ["The magnetic order is undecided, since the lowest states are too close to rank with confidence. DFT often gives a metal weak moments that the real one lacks, so this one's may not be real."]}, "run_times": {"relaxation_and_ground_state": ["The learned potential PET-MAD, first guess at the structure, which DFT may not use (8 atoms): 11 s on 4 vCPUs (AMD EPYC).", "r²SCAN single point, 9 runs: from 9 s (8 atoms, 192 k-points, light settings) to 30 s (16 atoms, 98 k-points, spin-polarised, light settings) on 4 vCPUs (AMD EPYC), summing to 2.6 min.", "r²SCAN single point, 4 runs (spin-polarised): from 9 s (16 atoms, 96 k-points, light settings) to 28 s (32 atoms, 49 k-points, light settings) on 16 vCPUs (AMD EPYC), summing to 71 s.", "r²SCAN relaxation, 3 runs (spin-polarised): from 16 s (8 atoms, 216 k-points, 5 steps) to 43 s (16 atoms, 243 k-points, 5 steps) on 16 vCPUs (AMD EPYC), summing to 77 s.", "r²SCAN single point, 2 runs (16 atoms, spin-polarised, light settings): 39 s (96 k-points) and 40 s (128 k-points) on 16 vCPUs (AMD EPYC).", "r²SCAN single point (16 atoms, 98 k-points, spin-polarised, light settings): 1.7 min on 4 vCPUs (AMD EPYC).", "r²SCAN single point with band energies (8 atoms, 486 k-points, bands at 126 k-points, spin-polarised): 16 s on 16 vCPUs (AMD EPYC).", "r²SCAN single point with density of states (8 atoms, 147 k-points, 1,176-point k-mesh for the density of states, spin-polarised): 6 s on 16 vCPUs (AMD EPYC).", "r²SCAN+SOC single point with density of states (8 atoms, 147 k-points, 1,176-point k-mesh for the density of states): 33 s on 16 vCPUs (AMD EPYC).", "Together these used 93 vCPU-minutes."]}}